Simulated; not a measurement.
{"formula": "InAl3As4", "space_group": "P-43m", "property": "band gap under pressure", "method": {"name": "r²SCAN, from cells of slightly less and more volume with the shape and atoms relaxed, at 0 K", "program": "dft", "known_error": "In our tests of r²SCAN on nine mostly stiff crystals without moments, the gap's dE/d ln V was on average 1.0 eV from the measured one and its dE/dP 7 meV per GPa, though a soft crystal's error per GPa can be many times that."}, "notes": ["The remaining notes are on the crystal's structure and ground state.", "The gap in r²SCAN is typically 20 to 30% too narrow, by our tests."], "caution": "Some of these results are doubtful; see the notes after them.", "values": {"gap_slope_with_pressure_meV_per_GPa": null, "gap_slope_with_log_volume_eV": null, "least_direct_gap_slope_with_log_volume_eV": null, "hydrostatic_bulk_modulus_GPa": 71.1}, "structure": {"cell": {"a": 5.78}, "sites": [["In", "1a", 0, 0, 0], ["Al", "3c", 0, 0.5, 0.5], ["As", "4e", 0.2606, 0.2606, 0.2606]], "relaxed_in": "r²SCAN", "starting_structure": "an ordered model of a disordered alloy, made by putting other elements into a structure from the Materials Project or the Crystallography Open Database and relaxing it with the learned potential PET-OMat"}, "ground_state": {"method": "r²SCAN", "program": "dft", "energy_above_hull_meV_per_atom": 11, "band_gap_eV": 1.88, "magnetic_order": "none"}, "notes_on_the_results": {"notes": ["With 2% less and more volume (steps of 0.02 in ln V), and the shape and atoms relaxed, the pressure changes by +1.48 and −1.36 GPa, which is a bulk modulus of 71.1 GPa.", "The r²SCAN gap changes by +19 meV when squeezed and by −126 meV when stretched. Those make no single slope. The squeezed side alone gives a dE/d ln V of −0.97 eV and the stretched side −6.30, and neither counts as a result.", "The least direct gap changes by +19 meV when squeezed and by −126 meV when stretched. Those make no single slope. The squeezed side alone gives a dE/d ln V of −0.97 eV and the stretched side −6.30, and neither counts as a result."]}, "run_times": {"this_property": ["r²SCAN relaxation in a fixed cell, 3 runs (8 atoms, 256 k-points): from 12 s (2 steps) to 16 s (3 steps) on 4 vCPUs (AMD EPYC), summing to 42 s.", "r²SCAN single point with band energies, 3 runs (8 atoms, 54 k-points, bands at 26 k-points): 8 s each on 4 vCPUs (AMD EPYC), summing to 24 s.", "Together these used 4.4 vCPU-minutes."]}}